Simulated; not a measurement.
{"formula": "Sr2Rh2Ge", "space_group": "C2/c", "property": "plasma frequency and Fermi velocity", "method": {"name": "r²SCAN", "program": "The DFT code and BoltzTraP2 26.3.1", "known_error": "In our tests on 28 metals, its plasma frequencies missed the measured ones by 13% in the median and were mostly too high, most of all in the magnets Fe and FeSn, at 1.7 and 2.6 times the measured."}, "notes": ["BoltzTraP2 interpolated the bands from 1904 irreducible k-points. The sums over the Fermi surface are at 300 K, without spin–orbit coupling. The plasma frequency is Drude's, unscreened. All electrons are taken to have one mean free path λ, which isn't calculated. Correlations that make electrons heavier are left out."], "caution": "The crystal's structure or ground state is in some doubt; see the notes after the results.", "structure": {"cell": {"a": 10.144, "b": 5.99, "c": 7.683, "beta": 102.04}, "sites": [["Sr", "8f", 0.1476, 0.1312, 0.1432], ["Rh", "8f", 0.1276, 0.3665, 0.508], ["Ge", "4e", 0, 0.5848, 0.25]], "relaxed_in": "r²SCAN", "starting_structure": "a calculated one from the Open Quantum Materials Database"}, "values": {"plasma_frequency_eV": 2.52, "rms_fermi_velocity_1e5_m_per_s": 3.02, "resistivity_times_mean_free_path_1e-16_ohm_m2": 25.7, "lowest_plasma_frequency_eV": 1.73, "highest_plasma_frequency_eV": 3.36, "resistivity_times_mean_free_path_along_best_axis_1e-16_ohm_m2": 15.8, "resistivity_times_mean_free_path_along_worst_axis_1e-16_ohm_m2": 45.9}, "ground_state": {"method": "r²SCAN", "program": "dft", "energy_above_hull_meV_per_atom": 15, "magnetic_order": "none"}, "notes_on_the_results": {"notes": ["The plasma frequency is 3.36 eV at 13° from [10−1], 2.19 at 3° from [101] and 1.73 along b, with a root mean square of 2.52. On their own k-mesh, these sums have 0.61 states per eV and atom at the Fermi level.", "The resistivity times λ is 15.8 × 10⁻¹⁶ Ω m² at 9° from [10−1], 31.6 at 7° from [101] and 45.9 along b, with a harmonic mean of 25.7.", "The remaining notes are on the crystal's structure and ground state.", "The crystal lies 15 meV per atom above another structure of this formula, one built by analogy with a form of Ca₂Pd₂Ge, in space group Fdd2."]}, "run_times": {"this_property": ["r²SCAN single point with band energies, 8 runs (10 atoms, 192 k-points): from 11 s (bands at 88 k-points) to 43 s (bands at 642 k-points) on 16 vCPUs (AMD EPYC), summing to 3.5 min.", "BoltzTraP2, band interpolation and Boltzmann transport, 4 runs (10 atoms, 5 bands): from 3 s (88 irreducible k-points) to 20 s (1,904 irreducible k-points) on 4 vCPUs (AMD EPYC), summing to 31 s.", "Together these used 57 vCPU-minutes."]}}